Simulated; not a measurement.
{"formula": "BaLaAlS4", "space_group": "P2_1/m", "property": "large polarons", "method": {"name": "r²SCAN+rVV10, by Fröhlich's model and Feynman's solution of it, from the band masses, the Born charges and the vibrations at Γ, with the response to a field in r²SCAN", "program": "dft", "known_error": "In our tests on six simple semiconductors and halides, the electrons' coupling lay within 20% of the value that follows from measurements in five (listed by Devreese, arXiv:cond-mat/0004497) and was half of it in CuCl (whose measured phonon we took from memory), and holes, edges of d or f bands and compounds of Pb, Bi or Po weren't tested."}, "notes": ["The remaining notes are on the crystal's structure and ground state.", "The gap in r²SCAN+rVV10 is typically 20 to 30% too narrow, by our tests."], "caution": "Some of these results are doubtful; see the notes after them.", "values": {"electron_frohlich_coupling": null, "electron_polaron_binding_meV": null, "electron_polaron_mass_m_e": null, "hole_frohlich_coupling": null, "hole_polaron_binding_meV": null, "hole_polaron_mass_m_e": null, "mean_longitudinal_polar_phonon_meV": null}, "structure": {"cell": {"a": 6.647, "b": 6.658, "c": 8.527, "beta": 108.08}, "sites": [["Ba", "2e", 0.2322, 0.25, 0.4328], ["La", "2e", 0.2743, 0.25, 0.9473], ["Al", "2e", 0.7232, 0.25, 0.8118], ["S", "2e", 0.9183, 0.25, 0.6417], ["S", "2e", 0.918, 0.25, 0.0764], ["S", "4f", 0.5046, 0.0058, 0.2352]], "relaxed_in": "r²SCAN+rVV10", "starting_structure": "a calculated one from the Alexandria database"}, "ground_state": {"method": "r²SCAN+rVV10", "program": "dft", "energy_above_hull_meV_per_atom": 1, "magnetic_order": "none"}, "notes_on_the_results": {"notes": ["A vibration at Γ is imaginary, at 53i cm⁻¹, so the crystal would distort. That vibration's kinetic energy is 77% S and 22% La. The model can't be solved with that vibration. ε∞, which doesn't depend on the vibrations, is 5.08."]}, "run_times": {"this_property": ["r²SCAN+rVV10 finite-difference Γ-point phonons with their ground state (14 atoms, 48 k-points): 93 s on 16 vCPUs (AMD EPYC).", "r²SCAN DFPT permittivity and Born charges with their ground state (14 atoms, 48 k-points, further k-points of its own for the field's response): 19 s on 16 vCPUs (AMD EPYC).", "r²SCAN+rVV10 single point with band energies, 2 runs (14 atoms, 24 k-points, bands at 105 k-points): 9 to 10 s each on 16 vCPUs (AMD EPYC).", "Together these used 35 vCPU-minutes."]}}